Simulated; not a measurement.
{"formula": "C2H6AlCl3Se", "space_group": "Pbcm", "property": "Bader charges", "method": {"name": "r²SCAN+rVV10, with Bader's analysis of the density", "program": "our DFT code", "known_error": "In our tests on over 100 crystals, our DFT code's and VASP's mean charges of an element differed by 0.01 e in the median, and by about 0.3 e at most, in perchlorates, where our DFT code's match a calculation with all the electrons."}, "notes": ["A Bader charge is not an oxidation state: in a salt it's usually smaller, and in an alloy it also counts how the atoms share the space.", "Our own script averages the atoms' charges, and gives any maximum of the density on a bond between two like atoms of a non-metal or metalloid to those atoms.", "The remaining notes are on the crystal's structure and ground state.", "In a crystal of molecules, the gap in r²SCAN+rVV10 was typically 35 to 45% narrower than by G₀W₀ in our tests."], "structure": {"cell": {"a": 6.143, "b": 12.519, "c": 10.283}, "sites": [["Al", "4d", 0.0504, 0.0583, 0.25], ["C", "8e", 0.3452, 0.6435, 0.6094], ["H", "8e", 0.2556, 0.6388, 0.5185], ["H", "8e", 0.4276, 0.7199, 0.6199], ["H", "8e", 0.458, 0.5771, 0.6187], ["Se", "4d", 0.1323, 0.8632, 0.25], ["Cl", "4d", 0.2957, 0.5719, 0.25], ["Cl", "8e", 0.1846, 0.1208, 0.0753]], "relaxed_in": "r²SCAN+rVV10", "starting_structure": "a measured one from the Crystallography Open Database"}, "values": {"mean_charges_e": {"Al": 2.41, "C": -0.23, "H": 0.09, "Se": -0.01, "Cl": -0.82}, "mean_basin_volumes_Å3": {"Al": 4.9, "C": 11.2, "H": 6.0, "Se": 28.3, "Cl": 34.2}}, "ground_state": {"method": "r²SCAN+rVV10", "program": "our DFT code", "energy_above_hull_meV_per_atom": 36, "magnetic_order": "none"}, "run_times": {"this_property": ["Our DFT code, r²SCAN+rVV10 single point with Bader charges (52 atoms, 48 k-points): 27 s on 16 vCPUs (Intel Xeon)."]}}